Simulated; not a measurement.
{"formula": "MoP2", "space_group": "C2/m", "property": "band gap", "method": {"name": "HSE06, without phonons or spin–orbit coupling", "program": "dft", "known_error": "In our tests HSE06 closed several narrow gaps, of up to 0.3 eV, and an optical one of 0.75 eV. A zero can also be false where the real crystal has a lower symmetry."}, "caution": "The crystal's structure or ground state is in some doubt; see the notes after the results.", "values": {"band_gap_eV": 0.0}, "measured": ["Measured on MoP2 (orthorhombic Cmc21): band gap 0 eV (metallic, no gap)."], "structure": {"cell": {"a": 8.479, "b": 3.17, "c": 7.489, "beta": 119.23}, "sites": [["Mo", "4i", 0.1582, 0, 0.2065], ["P", "4i", 0.1391, 0, 0.5254], ["P", "4i", 0.3982, 0, 0.096]], "relaxed_in": "r²SCAN", "starting_structure": "a calculated one from the Alexandria database"}, "ground_state": {"method": "r²SCAN", "program": "dft", "energy_above_hull_meV_per_atom": 35, "band_gap_eV": 0.0, "magnetic_order": "none"}, "notes_on_the_results": {"notes": ["The remaining notes are on the crystal's structure and ground state.", "The crystal lies 35 meV per atom above another structure of this formula, one from the Materials Project in space group Cmc2_1."]}, "run_times": {"this_property": ["HSE06 single point with band energies (6 atoms, 225 k-points, bands at 8 k-points): 17 s on 16 vCPUs (Intel Xeon)."]}}